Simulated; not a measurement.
{"formula": "V3Cr3Sn2", "space_group": "R32", "property": "Bader charges", "method": {"name": "r²SCAN, with Bader's analysis of the density", "program": "our DFT code", "known_error": "In our tests on over 100 crystals, our DFT code's and VASP's mean charges of an element differed by 0.01 e in the median, and by about 0.3 e at most, in perchlorates, where our DFT code's match a calculation with all the electrons."}, "notes": ["A Bader charge is not an oxidation state: in a salt it's usually smaller, and in an alloy it also counts how the atoms share the space.", "Our own script averages the atoms' charges, and gives any maximum of the density on a bond between two like atoms of a non-metal or metalloid to those atoms.", "Electrons between the atoms, as in an electride, count as an atom's unless the density has a maximum there.", "The values leave out spin–orbit coupling.", "The remaining notes are on the crystal's structure and ground state.", "r²SCAN puts the magnetic metals Cr, Fe and Co too low in energy beside many of their compounds, so one that has been made can seem unstable, most of all where that element is among its competing phases. r²SCAN puts grey tin, the reference for Sn, about 0.1 eV per atom too far below white tin, the metal (against the real difference in Mehl et al., arXiv:2010.07168). So a metal's formation energy can be about 0.1 eV too high for each Sn atom, as our fit to measured intermetallics also finds, with a wide scatter. That changes its energy above the hull only where elemental Sn is a competing phase.", "r²SCAN can give a metal moments that are too large, or that the real one lacks, and can choose the wrong order.", "r²SCAN's large moments on V or Cr made several metals' volumes over 5% too large in our tests."], "caution": "The crystal's structure or ground state is in some doubt; see the notes after the results.", "structure": {"cell": {"a": 7.178, "c": 8.773}, "sites": [["V", "9d", 0.7526, 0, 0], ["Cr", "9e", 0.2468, 0, 0.5], ["Sn", "6c", 0, 0, 0.2496]], "relaxed_in": "r²SCAN", "starting_structure": "a guess, made by putting other elements into a structure that a learned potential had relaxed, and scaling its cell"}, "values": {"mean_charges_e": {"V": 0.52, "Cr": 0.2, "Sn": -1.08}, "mean_basin_volumes_Å3": {"V": 13.4, "Cr": 14.4, "Sn": 23.6}}, "ground_state": {"method": "r²SCAN", "program": "our DFT code", "energy_above_hull_meV_per_atom": 98, "magnetic_order": "ferrimagnetic"}, "notes_on_the_results": {"notes": ["The remaining notes are on the crystal's structure and ground state.", "A non-collinear magnetic order, of which none was calculated, is likely to be lower.", "In its magnetic order, a distortion strains the crystal by up to 0.8% and shifts atoms by up to 0.07 Å, which is averaged out in the structure that is given."]}, "run_times": {"this_property": ["Our DFT code, r²SCAN single point with Bader charges (8 atoms, 700 k-points, spin-polarised): 71 s on 16 vCPUs (AMD EPYC)."]}}